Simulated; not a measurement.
{"formula": "Y4ScTe5", "space_group": "I4/m", "property": "relaxed structure and formation energy", "method": {"name": "r²SCAN+rVV10", "program": "dft"}, "notes": ["A learned potential took the relaxation's first steps, and DFT finished it. No distortion of lower symmetry was looked for, except any that an order of spins or orbitals brings, so the crystal may be unstable against one.", "The values with spin–orbit coupling rest on a further run, with no atom moved. All the others leave it out.", "The hull is built from a list of measured and predicted phases of these elements, in the same method. Most of those were relaxed by a learned potential and then loosely by DFT, which in a few left the potential's cell as it was.", "In our tests the cohesive energies of 22 transition metals missed by 0.4 eV per atom on average, and a compound carries its elements' errors in proportion.", "The states at the Fermi level are averaged over about 0.1 eV.", "A label such as Te1 counts that element's sites, in the structure's order.", "The formation energy is relative to hcp Y (ferromagnetic in r²SCAN+rVV10, unlike the real metal; the moments lower that metal by about 40 meV per Y atom), hcp Sc (ferromagnetic in r²SCAN+rVV10, unlike the real metal; the moments lower that metal by about 40 meV per Sc atom) and trigonal Te.", "Our list of phases has no other structure of this formula, so none was compared."], "values": {"formation_energy_eV_per_atom": -1.487, "energy_above_hull_meV_per_atom": 48, "cohesive_energy_eV_per_atom": 4.9, "band_gap_eV": 0.0, "states_at_fermi_level_per_eV_per_atom": 0.61, "unenhanced_sommerfeld_coefficient_mJ_per_K2_per_mol_of_atoms": 1.43, "density_g_per_cm3": 6.12, "volume_Å3_per_atom": 28.18, "magnetic_order": "none", "formation_energy_with_spin_orbit_eV_per_atom": -1.478, "band_gap_with_spin_orbit_eV": 0.0, "states_at_fermi_level_with_spin_orbit_per_eV_per_atom": 0.61, "dimensions_of_bonding": 3, "is_polar": false, "nearest_neighbours_Å": {"Sc–Te": 2.94, "Y–Te": 3.05}, "neighbours": {"Y": "6 Te (4 at 3.05, 1 at 3.08 and 1 at 3.11 Å) [YTe₆ octahedron, angles 85 to 96°]", "Sc": "6 Te (4 at 2.94 and 2 at 3.04 Å) [ScTe₆ octahedron]", "Te1": "2 Sc at 3.04 Å and 4 Y at 3.11 Å", "Te2": "1 Sc at 2.94 Å and 5 Y (4 at 3.05 and 1 at 3.08 Å)"}, "lowest_mixture_of_other_formulas": [{"formula": "YTe", "space_group": "P6_3/mmc", "share_of_atoms": 0.8, "formation_energy_eV_per_atom": -1.578, "structure_is_by_analogy": true}, {"formula": "ScTe", "space_group": "P6_3/mmc", "share_of_atoms": 0.2, "formation_energy_eV_per_atom": -1.363, "structure_is_from": "the Materials Project"}], "energy_above_that_mixture_meV_per_atom": 48}, "structure": {"cell": {"a": 9.627, "c": 6.081}, "sites": [["Y", "8h", 0.1904, 0.4078, 0], ["Sc", "2a", 0, 0, 0], ["Te", "2b", 0, 0, 0.5], ["Te", "8h", 0.103, 0.7126, 0]], "relaxed_in": "r²SCAN+rVV10", "before_relaxation": {"source": "a calculated one from the Alexandria database", "space_group": "I4/m", "cell": {"a": 9.687, "c": 6.111}, "sites": [["Y", "8h", 0.1853, 0.4109, 0], ["Sc", "2a", 0, 0, 0], ["Te", "2b", 0, 0, 0.5], ["Te", "8h", 0.1059, 0.7159, 0]]}}, "notes_on_the_results": {"notes": ["Through its 6 Te, Y shares edges with 9 Y and 3 Sc, and corners with 5 Y (Y–Te–Y 171 to 180°) and 1 Sc. Through its 6 Te, Sc shares edges with 12 Y, and corners with 4 Y and 2 Sc (Sc–Te–Sc 180°).", "The YTe in the mixture lies 35 meV per atom below a measured form, which is in space group Fm-3m (COD 9008769).", "No lower state came from starting with parallel or opposed spins. The first, coarse run had moments, which died in the relaxation."], "on_the_method": {"known_error": "On compounds with a large volume per atom in our tests, it missed measured formation enthalpies by 0.06 eV per atom and volumes by 1.7% on average. Its competing phases and elements may have used any of our builds. Put on one zero, their energies agreed within 0.13 meV per atom in nine of ten, but about one magnetic run in fifty ended in another state."}}, "run_times": {"relaxation_and_ground_state": ["The learned potential PET-MAD, first guess at the structure, which DFT may not use (10 atoms): 15 s on 4 vCPUs (AMD EPYC).", "r²SCAN+rVV10 single point, 7 runs (10 atoms): from 6 s (108 k-points, light settings) to 13 s (108 k-points, spin-polarised, light settings) on 4 vCPUs (AMD EPYC), summing to 62 s.", "r²SCAN+rVV10 single point, 4 runs: from 6 s (10 atoms, 320 k-points) to 43 s (20 atoms, 96 k-points, spin-polarised, light settings) on 16 vCPUs (AMD EPYC), summing to 82 s.", "r²SCAN+rVV10 relaxation, 3 runs (10 atoms): from 12 s (160 k-points, spin-polarised, 4 steps) to 18 s (320 k-points, 5 steps) on 16 vCPUs (AMD EPYC), summing to 44 s.", "r²SCAN+rVV10 single point with band energies (10 atoms, 160 k-points, bands at 112 k-points): 17 s on 16 vCPUs (AMD EPYC).", "r²SCAN+rVV10 single point with density of states (10 atoms, 81 k-points, 648-point k-mesh for the density of states): 10 s on 16 vCPUs (Intel Xeon).", "r²SCAN+rVV10+SOC single point with density of states (10 atoms, 81 k-points, 648-point k-mesh for the density of states): 17 s on 16 vCPUs (AMD EPYC).", "Together these used 50 vCPU-minutes."]}}